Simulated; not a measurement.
{"property": "formation energy and charge levels of a defect in a 2D semiconductor or insulator", "host": "monolayer GaSe (GaSe type)", "formula": "GaSe", "defect": "In on a site of Ga", "symbol": "In_Ga", "series": ["Atoms on a site of Ga, in monolayer GaSe, with what is put in changing", "Monolayers with In on the site of a cation, with the host changing"], "method": "Plane-wave PAW DFT in our DFT code, on a free-standing monolayer that repeats only in its plane, with no symmetry and no vibrations. r²SCAN+rVV10 made 69 rough relaxations in a cell of 48 sites at one k-point, from different sites, remade bonds, random moves and net spins, and from the lowest neutral shapes among 120 relaxations in the learned potential PET-MAD and in another. r²SCAN+rVV10 relaxed the lowest few at each charge in the main cell of 144 sites at Γ, and HSE06, which has no dispersion here, relaxed the lowest few of those, and each charge's shape at the next. r²SCAN+rVV10 also tried HSE06's lowest. rev-vdW-DF2 relaxed only r²SCAN+rVV10's lowest, or failing that HSE06's. Each of these three functionals has its own lattice, which is held. Forces were brought under 0.025 eV/Å. The charges from −2 to +2 were tried. The screened hybrid is a single point on HSE06's structure. It is r²SCAN with a share of exact exchange that follows the sheet's calculated screening, from 13% at short range to 100% at long range. Spin–orbit coupling is only in the values that name it, which are single points with any moment along the normal. Each listed charge's lowest state in the main cell was tested by our DFT code's search for lower electronic states. A charged cell is corrected to a lone defect by our own form of the dielectric-slab correction (after Komsa and others, Phys. Rev. X 4, 031044), with r²SCAN+rVV10's static polarisabilities and the far atoms' potentials.", "lab_check_and_known_error": "This kind missed its lab check for levels, sites and ionisation energies, and passed it for the type of doping. The levels were measured by tunnelling in Mo and W dichalcogenides on substrates, while these sheets are free, and are themselves uncertain by 0.1 to 0.35 eV. With spin–orbit shifts added, HSE06's one-electron levels missed 21 measured depths by 0.30 eV on average (14% of the gap, against a mark of 10%), mostly by being shallower, and ordered 87% of clearly different pairs rightly. Its charge transition levels missed 12 by 0.29 eV (15%), the screened hybrid's by 0.27 (14%), and both ordered only 55% rightly. HSE06 had the measured type of doping in 24 of 26 cases, and the site, shape or spin in 10 of 14, some of them measured on thicker crystals, and two hosts' ionisation energies missed by 3% on average. Before doubtful measurements were set aside those were 25 of 29, 10 of 15 and, for three hosts, 6%. No formation energy was checked against a measurement. In r²SCAN+rVV10, and mostly in Mo and W dichalcogenides, a cell about twice as large moved formation energies and levels by 0.02 eV on average (under 1% of the mean energy or gap), though a shallow carrier's can move by 0.2. In that functional VASP repeated 49 formation energies to 0.02 eV on average (0.7% of their mean size), and 99 levels to under 0.01 eV (0.3% of the gap). In 59 cases from across this kind, a search with three times the starts found an HSE06 state that was over 0.1 eV lower (4% of a typical gap) at 10 of 195 charges, by up to 0.85 eV, though at none in a Mo or W dichalcogenide.", "definitions": "A defect counts as named while its guests stay near their sites and no other atom leaves its own by most of a bond. Other defects of the same atoms, such as swaps, weren't searched in full. Charge transition levels are thermodynamic, between the lowest shapes and spins found at each charge, and include the weakly screened energy of charging a sheet in vacuum. Of the band gaps, only the screened hybrid's and G₀W₀'s have that energy too, so a level just beyond another method's edge (a negative depth) can be inside a free sheet's gap. The screened hybrid's depths can be a few tenths of an eV too large, as its gap is mostly wider than G₀W₀'s and lacks spin–orbit coupling. A substrate or a dielectric would narrow the gap, and make donors and acceptors shallower. A carrier spreads over the cell if its mean weight on the outer half of the atoms is over 60% of that on all. A charge that is only such a carrier isn't counted, and a method that doesn't hold a charge has no value for its levels. A defect that is positive at mid-gap acts as a donor, and one that is negative as an acceptor, while a neutral one may still be a deep trap. There two charges are given where a level lies within 0.1 eV, and a neutral defect's spread carrier counts as given up. The screening length is 2π times the in-plane polarisability. One-electron levels are Kohn–Sham eigenvalues above that method's valence band, aligned by the far atoms with no charge correction. They're among the ten bands on either side of the last filled one, less those that spread over the cell. Without spin or spin–orbit coupling each holds two electrons. HSE06's solid reservoirs have r²SCAN+rVV10's cells, which are scaled to its own minimum unless they hold layers, chains or molecules. In a limit that is rich in one of the host's elements, the monolayer sets the other's, and no further compound is considered. A method in which the monolayer is unstable against its elements has no such limits. Heights count from the bent sheet, and nearest atoms are in Å from the defect's middle, with z along the normal. Moments are Hirshfeld's. A small v is a vacancy.", "notes": ["At the charge +2, r²SCAN+rVV10 didn't hold a further hole at the defect.", "At the charge +1, r²SCAN+rVV10 didn't hold a further hole at the defect.", "In HSE06 the level to the charge -2 lies well inside the conduction band, and isn't listed.", "In the screened hybrid the charge -1 is stable over less than 0.15 eV, which is within the method's error."], "host_values": {"lattice_constants_Å": {"HSE06": [3.776], "r²SCAN+rVV10": [3.751], "rev-vdW-DF2": [3.793]}, "bonds_in_HSE06_Å": {"Ga–Ga": [2.46], "Ga–Se": [2.47]}, "band_gap_eV": {"HSE06": 2.85, "screened hybrid": 3.74, "r²SCAN+rVV10": 2.59, "rev-vdW-DF2": 1.86, "r²SCAN+rVV10 with spin–orbit coupling": 2.57, "G₀W₀ from r²SCAN, on HSE06's structure": 3.68}, "valence_band_from_the_vacuum_eV": {"HSE06": -6.31, "screened hybrid": -6.79, "r²SCAN+rVV10": -6.08, "rev-vdW-DF2": -6.02, "r²SCAN+rVV10 with spin–orbit coupling": -6.06}, "static_screening_length_in_r²SCAN+rVV10_Å": 37.5, "carriers_trapped_by_the_perfect_sheet": {"about": "In the same cells and methods, the sheet with no defect was searched for a pair of holes or of electrons that traps itself, from joined atoms and broken bonds, and in HSE06 for a single carrier, from a few distortions. A positive depth means that they are lower trapped than in the band, and a negative one that the state is metastable. No barrier to trapping was calculated, and none of this was checked against a measurement.", "states": [{"carriers": "two electrons", "structure_in_HSE06": "One Ga lies 0.44 Å inwards and 0.91 Å sideways from a site of Ga, with 2 Ga at 2.42 and 2.65 Å and 2 Se at 2.49 Å. From it, that site's other neighbours are 1 Se at 3.48 Å. One Ga lies 0.45 Å inwards and 0.92 Å sideways from a site of Ga, with 2 Ga at 2.42 and 2.65 Å and 2 Se at 2.48 and 2.50 Å. From it, that site's other neighbours are 1 Se at 3.50 Å. Those two sites are 4.51 Å apart.", "transition": "(0/-2)", "below_the_conduction_band_eV": {"HSE06": -0.55, "screened hybrid": -0.11, "r²SCAN+rVV10": -0.57}}, {"carriers": "a hole", "structure_in_HSE06": "No bond is made or broken. The largest moment is 0.08 μB, on Se.", "transition": "(+1/0)", "above_the_valence_band_eV": {"HSE06": -0.27, "screened hybrid": 0.17}}, {"carriers": "two holes", "structure_in_HSE06": "Of the host's atoms, these have drawn apart: Ga–Ga from 2.46 to 4.26 Å.", "transition": "(+2/0)", "above_the_valence_band_eV": {"HSE06": -0.57, "screened hybrid": -0.21, "r²SCAN+rVV10": -0.91}}]}, "formation_energy_eV_per_formula_unit": {"HSE06": -1.42, "r²SCAN+rVV10": -1.26, "rev-vdW-DF2": -1.06}}, "formation_energy_when_neutral_eV": {"from solid In (I4/mmm) and solid Ga (Cmce)": {"HSE06": 0.24, "r²SCAN+rVV10": 0.18, "rev-vdW-DF2": 0.27}, "on the two limits": "They are lower bounds, since a guest's own compounds with the host's elements may form first, which can raise them by several eV.", "Ga-rich, with In from solid In (I4/mmm)": {"HSE06": 0.24, "r²SCAN+rVV10": 0.18, "rev-vdW-DF2": 0.27}, "Se-rich, with In from solid In (I4/mmm)": {"HSE06": -1.18, "r²SCAN+rVV10": -1.08, "rev-vdW-DF2": -0.79}}, "charge_with_the_Fermi_level_at_mid_gap": {"HSE06": "0", "screened hybrid": "0", "r²SCAN+rVV10": "0", "rev-vdW-DF2": "0"}, "charges_stable_within_the_gap": {"HSE06": [0], "screened hybrid": [0, -1]}, "charge_transition_levels": [{"transition": "(0/-1)", "caution": "Some of these results are doubtful; see the notes after them.", "from_the_vacuum_eV": {"HSE06": -3.08, "screened hybrid": -3.09, "r²SCAN+rVV10": -3.15, "r²SCAN+rVV10 with spin–orbit coupling": -3.15}, "above_the_valence_band_eV": {"HSE06": 3.23, "screened hybrid": 3.7, "r²SCAN+rVV10": 2.94, "r²SCAN+rVV10 with spin–orbit coupling": 2.91}, "below_the_conduction_band_eV": {"HSE06": -0.38, "screened hybrid": 0.04, "r²SCAN+rVV10": -0.35, "r²SCAN+rVV10 with spin–orbit coupling": -0.34}, "notes_on_the_results": {"caution": ["In HSE06 and the screened hybrid the perfect sheet's own level for trapped electrons is deeper than this one or within 0.2 eV of it, so in this step the defect holds them little better, if at all. At the charge -1 the carrier is lower when spread over the cell in HSE06, where a higher state that holds it is counted."]}}], "agreement_of_the_methods": "HSE06, r²SCAN+rVV10 and rev-vdW-DF2 agree on the sign of the formation energy from the elements, and span 0.09 eV, or 33% of the largest. HSE06, screened hybrid, r²SCAN+rVV10 and rev-vdW-DF2 agree on its charge at mid-gap. From the vacuum, the 3 functionals' (0/-1) levels span 0.07 eV, or 2% of HSE06's gap.", "states": [{"charge": 0, "method": "HSE06", "net_spin_μB": 0, "structure": "One In lies on a site of Ga, with 1 Ga at 2.60 Å and 3 Se at 2.63 Å.", "Bader_charges_e": ["In +0.80"], "one_electron_levels_in_the_gap_eV": {"HSE06": [], "r²SCAN+rVV10 with spin–orbit coupling": []}, "nearest_atoms": ["In 0.00 0.00 1.25", "Ga 0.00 0.00 -1.35", "Se 2.00 -1.16 2.50", "Se 0.00 2.31 2.50", "Se -2.00 -1.16 2.50", "Ga 3.79 -0.02 1.26", "Ga 1.88 3.29 1.26", "Ga 1.91 -3.27 1.26", "Ga -1.88 3.29 1.26", "Ga -1.91 -3.27 1.26", "Ga -3.79 -0.02 1.26"]}, {"charge": -1, "method": "HSE06", "net_spin_μB": 1, "structure": "One In lies 0.06 Å inwards and 0.34 Å sideways from a site of Ga, with 1 Ga at 2.61 Å and 3 Se at 2.67 (×2) and 2.77 Å.", "largest_moments_μB": ["In 0.16", "Ga 0.12", "Se 0.10", "Se 0.07", "Se 0.07", "Ga 0.05"], "Bader_charges_e": ["In +0.67"], "one_electron_levels_in_the_gap_eV": {"HSE06": ["0.03 (×2): up, filled, 64% on Se, 36% on Ga", "2.44: up, filled, 43% on Se, 42% on Ga, 16% on In", "0.03 (×2): down, filled, 64% on Se, 34% on Ga", "0.06: down, filled, 64% on Se, 33% on Ga"], "r²SCAN+rVV10 with spin–orbit coupling": ["0.02 (×4): filled", "0.05: filled", "2.24: filled"]}, "charge_correction_eV": 0.72, "nearest_atoms": ["In 0.00 0.00 1.18", "Se -2.16 -1.25 2.40", "Ga -0.37 -0.22 -1.39", "Se 1.75 -1.41 2.63", "Se -0.34 2.22 2.63", "Ga 1.55 3.07 1.32", "Ga 3.44 -0.20 1.32", "Ga -2.16 -3.36 1.20", "Ga -4.00 -0.20 1.20", "Ga -2.15 3.13 1.27", "Ga 1.63 -3.43 1.27"]}], "run_times": ["r²SCAN+rVV10 single point in our DFT code (48 atoms): 17 s on 4 vCPUs (AMD EPYC).", "r²SCAN+rVV10 rough relaxations of the search, up to eight in turn, in our DFT code, 17 runs (48 atoms): 33 to 1,429 s each on 4 vCPUs (AMD EPYC, Intel Xeon).", "relaxations with a learned potential, and not DFT (48 atoms): 7 s on one shared H100.", "relaxations with the learned potential PET-MAD, and not DFT (48 atoms): 72 s on 16 vCPUs (AMD EPYC).", "r²SCAN+rVV10 single point in our DFT code, 5 runs (144 atoms): 64 to 180 s each on 16 vCPUs (AMD EPYC, Intel Xeon).", "r²SCAN+rVV10 relaxation in our DFT code, 9 runs (144 atoms): 97 to 461 s each on 16 vCPUs (AMD EPYC, Intel Xeon).", "HSE06 single point in our DFT code (144 atoms): 14 s on one H200.", "HSE06 relaxation in our DFT code, 4 runs (144 atoms): 14 to 23 s each on one H200.", "HSE06 relaxation in our DFT code, 4 runs (144 atoms): 498 to 1,629 s each on 16 vCPUs (AMD EPYC, Intel Xeon).", "HSE06 search for a lower electronic state in our DFT code, 2 runs (144 atoms): 46 to 53 s each on one H200.", "r²SCAN+rVV10 search for a lower electronic state in our DFT code, 3 runs (144 atoms): 254 to 748 s each on 16 vCPUs (AMD EPYC, Intel Xeon).", "screened hybrid single point in our DFT code (144 atoms): 48 s on one H200.", "screened hybrid single point with a search for a lower electronic state in our DFT code, 2 runs (144 atoms): 72 to 132 s each on one H200.", "rev-vdW-DF2 single point in our DFT code (144 atoms): 47 s on 16 vCPUs (AMD EPYC).", "rev-vdW-DF2 relaxation with a search for a lower electronic state in our DFT code, 3 runs (144 atoms): 91 to 454 s each on 16 vCPUs (AMD EPYC, Intel Xeon).", "r²SCAN+rVV10 spin–orbit single point in our DFT code (144 atoms): 16 s on one H200.", "r²SCAN+rVV10 spin–orbit single point with a search for a lower electronic state in our DFT code, 2 runs (144 atoms): 16 to 44 s each on one H200.", "HSE06 search for a lower electronic state in our DFT code, 2 runs (144 atoms): 1,117 to 2,372 s each on 32 vCPUs (AMD EPYC).", "r²SCAN+rVV10 search for a lower electronic state in our DFT code, in which at least one calculation stopped for want of memory (144 atoms): 268 s on 16 vCPUs (Intel Xeon).", "r²SCAN+rVV10 search for a lower electronic state in our DFT code (144 atoms): 403 s on 60 vCPUs (Intel Xeon).", "screened hybrid single point with a search for a lower electronic state in our DFT code (144 atoms): 1,845 s on 32 vCPUs (AMD EPYC).", "r²SCAN+rVV10 spin–orbit single point with a search for a lower electronic state in our DFT code (144 atoms): 304 s on 32 vCPUs (Intel Xeon)."]}